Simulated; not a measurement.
{"formula": "FrAmO2(NO3)3", "space_group": "R-3c", "property": "magnetic ground state among collinear orders", "method": {"name": "r²SCAN", "program": "dft", "known_error": "On compounds of Ce, Yb and the actinides in our tests, it told rightly whether a magnet has a net moment or is an antiferromagnet in 29 of 41, and gave moments to 30 of 43 that have no magnetic order."}, "notes": ["The moments are spins alone, and a site's is that within a sphere whose radius is about 0.4 of its atom's shortest bond.", "A label such as O1 counts that element's sites, in the structure's order.", "The values with spin–orbit coupling rest on a further run, with no atom moved and the spins started along c. All the others leave it out.", "Nearly all the compounds of Am and Fr from which the hull is built are copies of like elements' compounds, so a missing competing phase is likelier than usual.", "A partly filled 5f shell has several states in r²SCAN, and a calculation can end in one that is up to 0.1 eV per atom above the lowest, with another gap and another ranking of the magnetic orders. In our tests against measurement, r²SCAN bound trivalent americium too weakly, by about 0.8 eV for each Am atom, and tetravalent by 0.4. So it can make americium divalent where it really isn't.", "The moments on americium are the spins alone, without the orbital moment. In trivalent americium, the usual kind, the orbital moment cancels the spin, so americium may really have no moment.", "This is the lowest state found from six collinear starts.", "r²SCAN puts the filled 5f levels of americium too high and the empty ones too low, so the real gap may be much wider than r²SCAN's, as it was by 1.5 to 2 eV in our tests of three dioxides.", "With spin–orbit coupling a gap in r²SCAN is usually too narrow, so it needn't be nearer the real one than the gap without."], "caution": "Some of these results are doubtful; see the notes after them.", "structure": {"cell": {"a": 9.685, "c": 19.919}, "sites": [["Fr", "6b", 0, 0, 0], ["Am", "6a", 0, 0, 0.25], ["N", "18e", 0.2982, 0, 0.25], ["O", "12c", 0, 0, 0.1634], ["O", "18e", 0.4237, 0, 0.25], ["O", "36f", 0.0409, 0.5024, 0.9134]], "relaxed_in": "r²SCAN", "starting_structure": "a guess, made by putting other elements into another crystal's structure, with its cell estimated from like compounds, by learned potentials and a fit to DFT's volumes"}, "values": {"magnetic_order": "ferromagnetic", "kind_of_order_is_decided_in_this_method": false, "net_moment_μB_per_formula_unit": 3.0, "magnetisation_T": 0.13, "site_moments_μB": {"Am": 2.59, "O1": -0.17}, "with_spin_orbit": {"sizes_of_spin_moments_μB": {"Am": 2.47, "O": {"from": 0.0, "to": 0.15}}, "net_spin_moment_μB_per_formula_unit": 2.9}, "without_it_on_the_same_k_points": {"sizes_of_spin_moments_μB": {"Am": 2.59, "O": {"from": 0.0, "to": 0.17}}, "net_spin_moment_μB_per_formula_unit": 3.0}}, "ground_state": {"method": "r²SCAN", "program": "dft", "energy_above_hull_meV_per_atom": 0}, "notes_on_the_results": {"notes": ["The lowest orders that were compared lie within 1 meV per magnetic atom of each other, so in this method the crystal would order only below about 10 K, if at all, unless other pairs of spins couple more strongly.", "The magnetic order is undecided, since the lowest states are too close to rank with confidence. One of them has opposed spins and no net moment, and the values are for another."]}}